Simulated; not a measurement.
{"formula": "U3ScSb5", "space_group": "P6_3/mcm", "property": "Bader charges", "method": {"name": "r²SCAN+rVV10, with Bader's analysis of the density", "program": "our DFT code", "known_error": "In our tests on over 100 crystals, our DFT code's and VASP's mean charges of an element differed by 0.01 e in the median, and by about 0.3 e at most, in perchlorates, where our DFT code's match a calculation with all the electrons."}, "notes": ["Sites are numbered by element in the order of the structure's list, and are given only where an element's atoms differ by 0.05 e or more.", "A Bader charge is not an oxidation state: in a salt it's usually smaller, and in an alloy it also counts how the atoms share the space.", "Our own script averages the atoms' charges, and gives any maximum of the density on a bond between two like atoms of a non-metal or metalloid to those atoms.", "Electrons between the atoms, as in an electride, count as an atom's unless the density has a maximum there.", "The values leave out spin–orbit coupling.", "The remaining notes are on the crystal's structure and ground state.", "A partly filled 5f shell has several states in r²SCAN, and a calculation can end in one that is up to 0.1 eV per atom above the lowest, with another gap and another ranking of the magnetic orders. In our tests, r²SCAN's volumes for metals with moments on uranium ran from 4% too small to 7% too large.", "DFT can miss strong correlation in the 5f bands of uranium, so the real states at the Fermi level may be quite different.", "r²SCAN+rVV10 can give a metal moments that are too large, or that the real one lacks, and can choose the wrong order."], "caution": "The crystal's structure or ground state is in some doubt; see the notes after the results.", "values": {"mean_charges_e": {"U": 1.4, "Sc": 1.45, "Sb": -1.13}, "charges_of_unlike_sites_e": {"Sb1": -0.87, "Sb2": -1.31}, "mean_basin_volumes_Å3": {"U": 22.8, "Sc": 11.8, "Sb": 30.7}}, "structure": {"cell": {"a": 9.294, "c": 6.244}, "sites": [["U", "6g", 0.3865, 0, 0.25], ["Sc", "2b", 0, 0, 0], ["Sb", "4d", "1/3", "2/3", 0], ["Sb", "6g", 0.7334, 0, 0.25]], "relaxed_in": "r²SCAN+rVV10", "starting_structure": "a measured one from the Crystallography Open Database"}, "ground_state": {"method": "r²SCAN+rVV10", "program": "our DFT code", "energy_above_hull_meV_per_atom": 0, "magnetic_order": "ferromagnetic", "kind_of_order_is_decided_in_this_method": false}, "notes_on_the_results": {"notes": ["The remaining notes are on the crystal's structure and ground state.", "The ground state's moments on uranium are the spins alone, without the orbital moments that spin–orbit coupling brings. The real moments on uranium, and their order, may be quite different, and in many such metals they vanish.", "The magnetic order is undecided, since the lowest states are too close to rank with confidence."]}, "run_times": {"this_property": ["Our DFT code, r²SCAN+rVV10 single point with Bader charges (18 atoms, 288 k-points, spin-polarised): 2.1 min on 16 vCPUs (AMD EPYC)."]}}